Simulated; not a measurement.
{"formula": "MgSb2O4", "space_group": "P4_2/mbc", "property": "point defect", "of": {"defect": "Te on Sb's site"}, "method": {"name": "DD-RSH-CAM supercell at one k-point, with the atoms held where r²SCAN left them after a search in PBEsol, and corrected for its size", "program": "VASP 6.6.1, with our DFT code for the band gap and the permittivities, and pydefect 0.10.1 for the correction", "known_error": "Seventeen donors' levels were 0.19 eV from measured ones on average, but the six deeper than 0.1 eV were 0.4 off and the worst 1.7."}, "notes": ["Charges from +1 to −3 were calculated, in a supercell of 56 atoms whose images lie 10.4 Å apart. There, at one mean-value k-point, away from Γ, VASP relaxed 16 defect structures with PBEsol, and then, with r²SCAN, the best at each charge that the defect held. A relaxation stops, often at its first step in the second functional, once it is predicted to gain under 4 meV more in the first or 8 meV in the second, and that gain is counted. One that runs out of steps may have up to 50 meV left. The size correction (after Kumagai and Oba) uses a static permittivity of 8.3 to 10.5 by axis.", "Only the nearest neighbours are listed, so longer bonds may be left out.", "In our tests on nine oxides of Zn, Cd or main-group metals, DD-RSH-CAM's gap was always wider than the measured one, by 0.7 eV on average. So this gap may be too wide, and levels may lie nearer one edge or both than is given.", "The remaining notes are on the crystal's structure and ground state.", "The gap in r²SCAN is typically 20 to 30% too narrow, by our tests."], "caution": "Some of these results are doubtful; see the notes after them.", "values": {"host_band_gap_eV": 4.26, "stable_charges": [1, -1, -3], "further_charges_may_be_stable": true, "transition_levels": [{"charges": "+1/-1", "above_valence_band_eV": 3.36, "below_conduction_band_eV": 0.9}, {"charges": "-1/-3", "above_valence_band_eV": 4.06, "below_conduction_band_eV": 0.2}]}, "structure": {"cell": {"a": 8.506, "c": 5.957}, "sites": [["Mg", "4d", 0, 0.5, 0.25], ["Sb", "8h", 0.1651, 0.1751, 0], ["O", "8g", 0.1773, 0.6773, 0.25], ["O", "8h", 0.1341, 0.4002, 0]], "relaxed_in": "r²SCAN", "starting_structure": "a calculated one from the Materials Project"}, "ground_state": {"method": "r²SCAN", "program": "our DFT code", "energy_above_hull_meV_per_atom": 0, "magnetic_order": "none"}, "notes_on_the_results": {"notes": ["VASP then ran DD-RSH-CAM on five of the defect's structures and on the perfect cell, with the atoms held. Those are the states that were stable in r²SCAN or might become so, and the hybrid hasn't tested any other charge. The valence-band top is the perfect cell's highest level, moved by r²SCAN's step from its k-point to the true top, and the gap of 4.3 eV is DD-RSH-CAM's by our DFT code. These values leave out spin–orbit coupling, which narrows the ground state's gap by 0.02 eV. DD-RSH-CAM's share of exact exchange falls from 100% at short range to 24% at long range, which is the inverse of the crystal's electronic permittivity, and is half way between at 0.4 Å.", "As the Fermi level rises through the gap, the defect's charge goes from +1 to −1, then −3. (+1/−1) lies 3.36 eV above the valence-band top and 0.90 eV below the conduction-band bottom. It takes more than one electron at once, but there the charge 0 lies 0.04 eV higher, so near that a negative U isn't shown. (−1/−3) lies 4.06 eV above the valence-band top and 0.20 eV below the conduction-band bottom. It takes more than one electron at once, but there the charge −2 lies 0.10 eV higher, so near that a negative U isn't shown.", "Counting from the valence-band top, the study from r²SCAN's energies, in HSE06's gap of 3.4 eV, has (+1/0) at 2.54 eV; (0/−1) at 2.74 eV; (−1/−3) at 3.28 eV. That puts (+1/0) 0.89 eV, (0/−1) 0.69 eV and (−1/−3) 0.15 eV below HSE06's conduction-band bottom.", "At a charge of +1, it has 3 O at 1.86 to 1.91 Å, where Sb had 3 O at 1.93 to 2.00 Å. At a charge of −1, it has 2 O at 1.92 to 2.01 Å, where Sb had 3 O at 1.93 to 2.00 Å (of which 1 O is now 2.75 Å away), and lies 0.4 Å off the site. At a charge of −3, it has 1 O at 2.19 Å, where Sb had 3 O at 1.93 to 2.00 Å (of which 2 O are now 3.04 to 3.59 Å away), and lies 1.4 Å off the site.", "At a charge of −3, DD-RSH-CAM leaves a force of 1.7 eV/Å, net of any in the perfect cell, on an atom, so that state might gain up to some tenths of an eV by relaxing.", "That near the conduction-band bottom, and at so high a charge, (−1/−3) may not lie in the gap at all, given the error of the correction for the cell's size."]}, "run_times": {"this_property": ["Our DFT code, r²SCAN DFPT permittivity and Born charges with their ground state (28 atoms, 54 k-points, further k-points of its own for the field's response): 85 s on 4 vCPUs (Intel Xeon 6975P-C).", "Our DFT code, RPA@r²SCAN dielectric matrix at one q-point with its ground state (28 atoms, 2 k-points, 1,798 empty bands, 150 eV screening cutoff): 65 s on 16 vCPUs (AMD EPYC).", "Our DFT code, DD-RSH-CAM single point (28 atoms, 36 k-points): 2.4 min on 16 vCPUs (AMD EPYC).", "Our DFT code, r²SCAN single point (28 atoms, 24 k-points): 15 s on 4 vCPUs (Intel Xeon Platinum 8175M).", "Our DFT code, HSE06 single point (28 atoms, 36 k-points): 1.9 min on 16 vCPUs (AMD EPYC).", "Our DFT code, r²SCAN single point with band energies (28 atoms, 54 k-points, bands at 4 k-points): 14 s on 4 vCPUs (Intel Xeon 6975P-C).", "Our DFT code, r²SCAN DFPT Γ-point phonons, permittivity and Born charges with their ground state (28 atoms, 54 k-points, further k-points of its own for the field's response): 5.7 min on 4 vCPUs (AMD EPYC 9R45).", "pydefect, finite-size charge corrections, 21 runs: 2 to 3 s each on 4 vCPUs, summing to 52 s.", "Its runs, timed or not, include those on the perfect crystal, and the semilocal search for the defect's structures."]}}